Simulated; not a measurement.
{"material": "amorphous SiO₂/largely crystalline HfO₂ with an oxide layer of Ac, at 10.9×10¹⁴ cations/cm²", "family": "thinner and thicker dipole layers between amorphous silica and largely crystalline hafnia", "design": {"dopant": "Ac", "codopant": null, "share": 50, "cations": 12}, "added_cations_1e14_per_cm2": {"Ac": 10.88}, "method": "Learned potentials made this structure. NEP89 quenched the two films, and PET-MAD relaxed them, and then, with every mass set to 25 u, melted the middle of the stack at 5000 K, held it at 3200 K for 4.5 ps, cooled it to 1400 K in 9 ps and then to 100 K, and relaxed it. r²SCAN at 500 eV (PAW, Γ point, dipole correction) then relaxed it for up to 12 steps, towards 0.12 eV/Å. Atoms tagged 0 stayed where the potentials put them, and those tagged 2 moved as one body. The undoped stacks' and crystalline oxides' values were calculated beforehand in the DFT code, with the same PAW files. A threshold shift is the vacuum step of a blank, which is the same stack with a layer of HfO₂, less this stack's. The blank's layer has as many cations as this one. What HSE06 adds to the blank is taken from a blank with eight. No cell was tested for whether bonds still join the silica to the hafnia.", "check_against_measurements": "At this dose the method failed its check. With La, Al and Y, mean shifts from the blank were 0.37 V off, where predicting no shift gives 0.29, though the three came out in the measured order. From the stack with no layer, which wasn't the check's zero, they were 0.20 V off. The measured values were interpolated or scaled from other doses, and the other elements and quantities are unchecked at this one. No measured shift was compared for Ac.", "limits": "There is no silicon channel, gate metal or fixed charge, and the layer was put at the interface by hand. The potentials have no explicit long-range electrostatics. PET-MAD's energies favour large dipoles more than r²SCAN's do, so it probably exaggerates differences between layers. The slab's free faces can set its gap. The melt's height is fixed by an assumed volume for each oxide, which the added thickness mostly repeats.", "note": "This is one small glass. Its step scatters from glass to glass by 0.6 to 1.2 V, depending on the layer, so only the mean of many is a prediction. A state's shares are as the DFT code divides it among the atoms, and another division would give other shares.", "zero_of_the_shifts": "The blank only adds HfO₂ to HfO₂, which should shift nothing, yet its vacuum step lies 0.41 ± 0.05 V from that of the stack with no layer, for an unknown cause. So the zero of these shifts is unsure by about that much, and those from the blank were mostly more negative than the measured ones.", "threshold_shift_of_all_cells_V": {"mean": -0.761, "standard_error": 0.081, "cells": 127, "mean_from_the_stack_with_no_layer": -0.349}, "r2SCAN": {"vacuum_step_hafnia_less_silica_eV": 0.486, "slab_gap_eV": 3.004, "highest_filled_state_shares": {"O": 0.94, "Si": 0.0, "Hf": 0.04, "Ac": 0.02}, "lowest_empty_state_shares": {"O": 0.63, "Si": 0.33, "Hf": 0.0, "Ac": 0.03}, "threshold_shift_V": -1.737, "largest_force_left_eV_per_angstrom": 1.289, "dopants": {"Ac": {"effective_coordination_number": 5.88, "oxygen_bond_angstrom": 2.552, "share_of_its_oxygens_on_Si": 0.46, "share_of_its_oxygens_on_Hf": 0.57}}, "Si_O_Si_bridges": 38, "oxygens_on_one_Si": 19, "O_O_bonds": 0}, "structure_from_the_learned_potentials": {"cell_angstrom": [10.5, 10.5, 32.0], "elements": "O O O O Si O O Si Si Si O O Si O O O O Si Si O O O O O Si Si O Si O O O O O Si Si Si O Si Si Si Si O O O O O O Si O O O O O O O O O O Si Si Si O O Si O O Si O O O Si O O O Hf O O Hf O O O Hf O O Hf O Hf Hf O O O O Hf Hf Hf O O O Hf Hf O O O O O O O Hf Hf Hf Hf O O Hf Hf O O O O Hf O O Hf Hf O Hf O Hf O O O Hf O O O O O O Hf O O O O O O O O O Ac O Ac O O O Ac O O O O Ac O O Ac O Ac Ac Ac Ac O Ac Ac O Ac O", "tags": "010010111110011101101110100110101000000001110010011010100001000001101110212112121222212221121112211222222211111112221111121121121212121222221211111111111111111111111111111111", "positions_angstrom": [[6.782, 2.084, 7.641], [9.547, 7.992, 10.77], [2.41, 1.189, 8.438], [6.141, 0.869, 5.401], [4.076, 8.025, 15.99], [6.708, 7.78, 6.67], [6.238, 5.014, 12.062], [10.329, 0.729, 11.731], [10.131, 4.803, 9.819], [9.544, 6.087, 14.291], [3.647, 0.942, 13.704], [4.824, 8.987, 5.522], [7.979, 6.825, 7.088], [6.323, 0.941, 14.601], [4.683, 6.072, 10.123], [1.412, 7.696, 12.093], [10.348, 5.186, 8.323], [2.392, 0.492, 9.878], [8.426, 7.14, 9.993], [9.706, 1.882, 8.044], [1.323, 0.914, 11.038], [9.586, 7.507, 13.396], [8.847, 5.563, 10.331], [5.014, 4.557, 7.838], [4.869, 2.09, 10.696], [10.426, 5.354, 6.708], [1.465, 5.712, 6.256], [9.823, 9.735, 16.922], [2.155, 9.41, 9.51], [2.702, 5.34, 8.534], [0.542, 3.89, 10.634], [10.083, 3.88, 6.151], [8.605, 8.916, 16.184], [9.359, 0.531, 8.878], [7.016, 2.098, 6.028], [4.957, 0.007, 6.13], [5.346, 5.989, 5.58], [6.513, 0.741, 8.498], [1.21, 9.049, 8.162], [5.143, 7.518, 6.189], [9.977, 2.309, 6.497], [6.959, 7.274, 10.637], [0.358, 9.099, 18.027], [5.708, 8.25, 15.772], [9.336, 6.486, 6.212], [7.905, 10.429, 8.517], [3.755, 0.851, 10.651], [2.366, 6.455, 7.407], [0.948, 1.643, 6.162], [10.344, 6.05, 15.706], [6.096, 1.381, 9.919], [7.331, 5.355, 7.277], [3.274, 8.97, 14.921], [8.602, 1.874, 5.688], [4.184, 3.462, 10.063], [1.222, 7.476, 7.952], [6.362, 3.542, 5.628], [3.753, 7.246, 7.053], [2.174, 0.802, 6.842], [5.774, 6.341, 11.347], [5.979, 4.816, 6.558], [10.334, 9.829, 8.437], [5.356, 10.391, 7.727], [4.13, 4.898, 9.155], [1.809, 9.721, 6.814], [5.598, 10.047, 12.632], [5.263, 0.978, 13.381], [3.577, 0.885, 6.022], [9.335, 0.851, 10.46], [5.306, 2.237, 12.257], [10.416, 8.168, 12.152], [8.545, 7.534, 8.408], [7.639, 5.651, 24.772], [3.08, 10.424, 19.988], [2.387, 6.77, 25.069], [5.918, 6.567, 22.983], [9.543, 9.257, 21.281], [9.389, 1.519, 25.07], [8.576, 2.288, 20.211], [7.637, 8.178, 24.58], [3.624, 3.673, 18.277], [4.137, 4.187, 26.169], [4.129, 2.93, 24.586], [5.887, 8.143, 26.532], [2.387, 1.522, 25.07], [9.514, 4.332, 22.058], [5.889, 6.769, 25.064], [4.136, 9.436, 26.167], [2.39, 5.336, 26.599], [7.919, 5.244, 20.19], [9.482, 6.909, 22.825], [0.634, 8.177, 24.582], [0.672, 8.308, 22.467], [3.494, 1.757, 18.957], [9.62, 4.055, 19.825], [5.89, 5.335, 26.592], [0.635, 2.928, 24.588], [2.514, 2.04, 22.855], [3.576, 0.304, 21.931], [5.888, 1.52, 25.068], [9.388, 2.892, 26.54], [2.385, 8.144, 26.538], [5.887, 0.084, 26.595], [2.388, 0.086, 26.596], [4.137, 0.405, 24.776], [7.637, 2.927, 24.584], [1.766, 1.462, 18.102], [9.222, 7.455, 20.174], [7.734, 5.611, 22.213], [2.49, 8.108, 19.145], [6.68, 2.196, 20.723], [2.249, 7.058, 22.953], [4.792, 9.256, 22.249], [0.637, 9.432, 26.167], [7.638, 9.432, 26.165], [9.388, 0.082, 26.597], [4.211, 2.205, 20.858], [10.073, 4.856, 13.406], [1.868, 9.888, 22.372], [5.562, 3.196, 16.998], [9.618, 3.66, 17.817], [7.638, 0.402, 24.778], [4.373, 3.357, 22.554], [4.136, 7.302, 22.368], [9.387, 8.141, 26.535], [0.337, 2.908, 22.529], [4.682, 1.186, 17.45], [7.639, 4.186, 26.165], [5.638, 1.464, 22.789], [9.386, 5.335, 26.594], [3.995, 7.582, 20.366], [0.638, 4.184, 26.171], [6.062, 2.939, 19.018], [5.886, 2.895, 26.537], [3.738, 8.648, 17.479], [0.638, 0.401, 24.777], [0.64, 5.65, 24.778], [2.386, 2.894, 26.542], [9.389, 6.768, 25.065], [4.129, 8.18, 24.582], [7.499, 7.422, 21.272], [4.136, 5.653, 24.777], [0.982, 7.841, 20.496], [6.623, 0.217, 20.255], [4.205, 3.581, 15.565], [3.708, 6.476, 15.658], [10.194, 1.827, 12.874], [0.12, 0.122, 15.804], [9.354, 2.308, 15.83], [8.066, 7.977, 18.694], [2.528, 0.745, 15.853], [7.939, 6.179, 14.704], [6.302, 3.934, 21.916], [8.93, 0.396, 17.766], [1.364, 3.462, 12.926], [9.628, 1.488, 22.866], [10.225, 9.776, 12.448], [5.917, 5.203, 17.353], [3.85, 5.106, 21.818], [2.095, 4.868, 16.716], [7.203, 3.429, 15.888], [10.103, 5.942, 19.132], [8.341, 5.926, 17.253], [5.128, 7.263, 12.545], [4.885, 5.386, 19.523], [6.582, 9.77, 18.058], [7.277, 8.954, 14.121], [5.664, 5.168, 14.386], [2.652, 6.314, 18.495], [3.42, 8.972, 12.549], [10.48, 0.591, 19.805], [1.196, 2.91, 15.224], [7.255, 9.553, 22.402], [0.714, 2.879, 20.528]]}, "structure_after_r2SCAN": {"cell_angstrom": [10.5, 10.5, 32.0], "elements": "O O O O Si O O Si Si Si O O Si O O O O Si Si O O O O O Si Si O Si O O O O O Si Si Si O Si Si Si Si O O O O O O Si O O O O O O O O O O Si Si Si O O Si O O Si O O O Si O O O Hf O O Hf O O O Hf O O Hf O Hf Hf O O O O Hf Hf Hf O O O Hf Hf O O O O O O O Hf Hf Hf Hf O O Hf Hf O O O O Hf O O Hf Hf O Hf O Hf O O O Hf O O O O O O Hf O O O O O O O O O Ac O Ac O O O Ac O O O O Ac O O Ac O Ac Ac Ac Ac O Ac Ac O Ac O", "tags": "010010111110011101101110100110101000000001110010011010100001000001101110212112121222212221121112211222222211111112221111121121121212121222221211111111111111111111111111111111", "positions_angstrom": [[6.782, 2.084, 7.641], [9.464, 8.115, 10.744], [2.41, 1.189, 8.438], [6.141, 0.869, 5.401], [3.451, 8.131, 15.804], [6.708, 7.78, 6.67], [6.02, 5.147, 12.076], [10.452, 0.735, 11.707], [10.041, 4.82, 9.818], [9.083, 6.28, 14.219], [3.399, 1.012, 13.673], [4.824, 8.987, 5.522], [7.979, 6.825, 7.088], [6.117, 0.946, 14.522], [4.694, 6.155, 9.965], [1.175, 7.219, 12.071], [10.348, 5.186, 8.323], [2.414, 0.504, 9.864], [8.353, 7.218, 10.014], [9.706, 1.882, 8.044], [1.382, 1.016, 10.961], [9.291, 7.698, 13.327], [8.785, 5.645, 10.293], [5.014, 4.557, 7.838], [4.85, 2.096, 10.681], [10.426, 5.354, 6.708], [1.465, 5.712, 6.256], [9.066, 10.022, 16.779], [2.154, 9.411, 9.504], [2.702, 5.34, 8.534], [0.391, 3.847, 10.63], [10.083, 3.88, 6.151], [7.919, 9.184, 16.005], [9.359, 0.531, 8.878], [7.016, 2.098, 6.028], [4.957, 0.007, 6.13], [5.346, 5.989, 5.58], [6.513, 0.741, 8.498], [1.21, 9.049, 8.162], [5.143, 7.518, 6.189], [9.977, 2.309, 6.497], [6.886, 7.379, 10.642], [-0.629, 9.337, 18.021], [5.062, 8.223, 15.381], [9.336, 6.486, 6.212], [7.905, 10.429, 8.517], [3.816, 0.81, 10.535], [2.366, 6.455, 7.407], [0.948, 1.643, 6.162], [9.83, 6.268, 15.65], [6.119, 1.418, 9.904], [7.331, 5.355, 7.277], [2.574, 9.112, 14.829], [8.602, 1.874, 5.688], [4.19, 3.469, 10.014], [1.222, 7.476, 7.952], [6.362, 3.542, 5.628], [3.753, 7.246, 7.053], [2.174, 0.802, 6.842], [5.636, 6.458, 11.302], [5.979, 4.816, 6.558], [10.334, 9.829, 8.437], [5.356, 10.391, 7.727], [4.13, 4.898, 9.155], [1.809, 9.721, 6.814], [5.232, 10.118, 12.526], [5.0, 1.025, 13.352], [3.577, 0.885, 6.022], [9.384, 0.786, 10.468], [5.192, 2.279, 12.238], [10.344, 8.11, 12.137], [8.545, 7.534, 8.408], [7.308, 6.009, 24.63], [2.895, 10.51, 19.829], [2.056, 7.128, 24.927], [5.708, 7.027, 22.774], [9.228, 9.588, 21.13], [9.058, 1.877, 24.928], [8.158, 2.487, 20.097], [7.306, 8.536, 24.438], [3.124, 3.781, 18.063], [3.806, 4.545, 26.027], [3.798, 3.288, 24.444], [5.556, 8.501, 26.39], [2.056, 1.88, 24.928], [9.158, 4.72, 21.84], [5.558, 7.127, 24.922], [3.805, 9.794, 26.025], [2.059, 5.694, 26.457], [7.242, 5.087, 19.883], [9.148, 7.295, 22.819], [0.303, 8.535, 24.441], [0.284, 8.574, 22.284], [3.076, 1.888, 18.802], [9.11, 4.303, 19.679], [5.559, 5.693, 26.451], [0.304, 3.286, 24.446], [2.131, 2.355, 22.747], [3.202, 0.543, 21.793], [5.557, 1.877, 24.927], [9.057, 3.25, 26.399], [2.054, 8.502, 26.396], [5.556, 0.441, 26.454], [2.057, 0.443, 26.455], [3.806, 0.762, 24.635], [7.306, 3.285, 24.443], [1.323, 1.54, 18.042], [9.077, 8.079, 19.573], [7.429, 5.862, 21.869], [2.443, 8.327, 19.167], [6.244, 2.387, 20.534], [1.902, 7.384, 22.81], [4.376, 9.498, 22.106], [0.306, 9.79, 26.026], [7.307, 9.79, 26.024], [9.057, 0.44, 26.455], [3.729, 2.465, 20.698], [9.55, 5.016, 13.348], [1.473, 10.206, 22.205], [4.917, 3.347, 16.757], [9.174, 3.906, 17.675], [7.307, 0.76, 24.637], [3.984, 3.587, 22.41], [3.817, 7.513, 22.257], [9.056, 8.498, 26.393], [0.038, 3.28, 22.366], [4.119, 1.331, 17.177], [7.308, 4.543, 26.023], [5.234, 1.77, 22.633], [9.055, 5.692, 26.453], [3.904, 7.744, 20.253], [0.307, 4.542, 26.03], [5.536, 2.945, 18.782], [5.555, 3.253, 26.395], [3.333, 8.808, 17.329], [0.307, 0.759, 24.636], [0.308, 6.007, 24.637], [2.055, 3.252, 26.4], [9.058, 7.126, 24.924], [3.798, 8.537, 24.441], [7.505, 7.552, 20.867], [3.805, 6.011, 24.636], [0.712, 8.228, 20.254], [6.172, 0.414, 20.109], [3.664, 3.713, 15.257], [2.949, 6.609, 15.538], [10.229, 1.78, 12.861], [-0.456, 0.274, 15.741], [8.72, 2.517, 15.639], [7.411, 8.139, 18.395], [1.947, 0.95, 15.676], [7.479, 6.422, 14.552], [5.857, 4.178, 21.757], [8.225, 0.744, 17.534], [1.013, 3.837, 13.077], [9.332, 1.89, 22.718], [10.665, 9.718, 12.28], [5.272, 5.358, 17.149], [3.477, 5.397, 21.782], [1.331, 5.081, 16.86], [6.612, 3.689, 15.729], [9.6, 6.221, 19.013], [7.675, 6.026, 17.142], [4.813, 7.408, 12.344], [4.494, 5.389, 19.434], [5.972, 9.956, 17.78], [6.883, 8.985, 13.875], [5.103, 5.5, 14.359], [2.317, 6.505, 18.533], [3.004, 9.075, 12.524], [9.991, 0.936, 19.648], [0.634, 3.144, 15.256], [6.88, 9.571, 22.18], [0.301, 3.194, 20.37]]}, "run_times": ["melt and quench of 2 cells with the learned potential PET-MAD, 64 runs (174 atoms): 2,699 to 5,147 s each on 4 vCPUs (AMD EPYC, Intel Xeon).", "r²SCAN relaxation, 128 runs (174 atoms): 419 to 4,135 s each on 16 vCPUs (AMD EPYC, Intel Xeon).", "a step, with no result as it stopped with an error, 8 runs: 7 to 9 s each on 16 vCPUs (AMD EPYC, Intel Xeon)."]}